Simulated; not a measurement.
{"formula": "BaCoZnGa2", "space_group": "P4/mmm", "property": "orbital make-up of the electronic states", "method": {"name": "r²SCAN, with Löwdin's projections of the states", "program": "our DFT code", "known_error": "In our tests on 61 crystals, our DFT code and VASP agreed within 0.05 eV on a centre and 1 point on a share nine times in ten, but another choice of orbitals often changes a share by 10 to 60% of itself, and typically moves a centre by 0.1 eV, or by 0.3 for an early metal's d and 0.7 for a metal's p."}, "notes": ["Our DFT code projects the states on free atoms' orbitals, made orthogonal by Löwdin's method, and our own script averages over energy, so counts and shares are approximate.", "A shell's centre is the mean energy of the middle 80% of its filled states, over all its element's atoms, and its marks are the means around their 10% and 90% points. Its count includes its share of the bonds, so a formally empty shell has one too.", "In our tests against measurement (in arXiv:1505.05245 and arXiv:2007.11150), r²SCAN put the d states of Zn and Cd 1.6 to 3.2 eV too high.", "Energies are from the Fermi level, and states are counted down to −12 eV, or −17 for Ba 5p, Zn 3d, Ga 4s and Ga 4p. A shell may have gaps between its marks, so its centre is a mean and needn't be a level. Weight in a distant band can pull a mark far out, and the centre too.", "Densities of states are of both spins, and are converged to about 5%, except beside narrow peaks and in dips. Those at the Fermi level are averaged over about 0.1 eV, so beside a steep edge they take in its tail.", "The rest of the states lies in shells that aren't named, such as most elements' outer s, or in no orbital, as between the atoms. Most metals' empty p shells aren't projected on, so their neighbours' counts and shares take in part of that weight.", "The empty d shell of Ba is projected on for the shares, and not for the counts.", "The d shell of Ba is wide enough to take in part of the neighbours' states, so its weight at the Fermi level can be too high.", "These states are calculated without spin–orbit coupling, which would split Ba 5p.", "The remaining notes are on the crystal's structure and ground state.", "r²SCAN puts the magnetic metals Cr, Fe and Co too low in energy beside many of their compounds, so one that has been made can seem unstable, most of all where that element is among its competing phases.", "r²SCAN can give a metal moments that are too large, or that the real one lacks, and can choose the wrong order."], "values": {"filled_shells": {"Ba 5p": {"electrons_per_atom": 5.9, "centre_eV": -13.78, "lower_mark_eV": -14.0, "upper_mark_eV": -12.6}, "Co 3d": {"electrons_per_atom": 8.0, "centre_eV": -2.08, "lower_mark_eV": -3.2, "upper_mark_eV": -1.1}, "Zn 3d": {"electrons_per_atom": 10.0, "centre_eV": -7.32, "lower_mark_eV": -7.4, "upper_mark_eV": -7.2}, "Ga 4s": {"electrons_per_atom": 1.4, "centre_eV": -6.2, "lower_mark_eV": -8.2, "upper_mark_eV": -3.8}, "Ga 4p": {"electrons_per_atom": 2.5, "centre_eV": -2.67, "lower_mark_eV": -7.7, "upper_mark_eV": -0.7}}, "states_at_the_fermi_level_per_eV_per_atom": 0.3, "mean_states_per_eV_per_atom_in_ranges_from_the_fermi_level": {"−1.5 to 0 eV": 0.45, "−0.3 to 0 eV": 0.3, "0 to 0.3 eV": 0.45, "0 to 1.5 eV": 0.51}, "shares_at_the_fermi_level_percent": {"Ba 5d": 38, "Ga 4p": 27, "Co 3d": 27, "Ga 4s": 1, "the rest": 7}, "states_at_the_fermi_level_per_eV_per_atom_of_its_element": {"Ba 5d": 0.58, "Co 3d": 0.4, "Zn 3d": 0.006, "Ga 4s": 0.008, "Ga 4p": 0.2}}, "structure": {"cell": {"a": 4.645, "c": 4.803}, "sites": [["Ba", "1a", 0, 0, 0], ["Co", "1d", 0.5, 0.5, 0.5], ["Zn", "1c", 0.5, 0.5, 0], ["Ga", "2e", 0, 0.5, 0.5]], "relaxed_in": "r²SCAN", "starting_structure": "a calculated one from the Alexandria database"}, "ground_state": {"method": "r²SCAN", "program": "our DFT code", "energy_above_hull_meV_per_atom": 89, "magnetic_order": "ferromagnetic"}, "notes_on_the_results": {"notes": ["Within 1.5 eV of the Fermi level the density of states, per eV and atom and averaged over about 0.1 eV, is highest (1.06) at the lower end of that range. Within 1.5 eV of the Fermi level it is lowest (0.28) at −0.05 eV."]}, "run_times": {"this_property": ["Our DFT code, r²SCAN single point with density of states, 2 runs (5 atoms, 8×8×8 k-mesh, 14×14×14 k-mesh for the density of states, spin-polarised): 25 to 28 s each on 16 vCPUs (AMD EPYC).", "Of these, the runs added for the analysis of the shells (methods run: r²SCAN) used 6.7 vCPU-minutes.", "Of these, the runs added for the analysis of the Fermi level (methods run: r²SCAN) used 7.5 vCPU-minutes.", "A calculation may also rest on runs that weren't added for it."]}}